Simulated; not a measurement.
{"formula": "LaBiOSe2", "space_group": "P4/nmm", "property": "phonon spectrum", "method": {"name": "harmonic phonons by finite displacements in r²SCAN+rVV10", "program": "Our DFT code for the forces and phonopy 4.13 for the interpolation, with our own scripts for the force constants and sums", "known_error": "In our tests of r²SCAN, 11 of 136 crystals with a measured structure had an imaginary mode, and in 7 crystals whose lowest mode was at 20i to 73i cm⁻¹, VASP's lay within 9 cm⁻¹ of it."}, "notes": ["The force constants are from frozen waves at 6 distinct wavevectors, on a superlattice that is at least 8 Å across.", "The LO–TO splitting is from Born charges and ε∞ found by perturbation theory in our DFT code with r²SCAN.", "The optical frequencies at Γ are without the shift of the longitudinal modes.", "The zone's boundary is listed only where a wave doubles the cell.", "The dispersion's lines are in the reciprocal axes of the conventional cell, and run from Γ up to the wave that doubles the primitive cell. A point with * is interpolated, which is least sure for the lowest branches, and can make a real mode imaginary. At ζ = 0 the longitudinal modes have their shift for that direction. On a superlattice under 10 Å across, a low mode with * can be off by half or more, as one was in our test of HfVGe. A mode with * that lies below the lowest calculated one may be the interpolation's own error.", "A negative frequency is an imaginary one.", "The vibrations are calculated without spin–orbit coupling, which can shift them with such heavy atoms.", "The remaining notes are on the crystal's structure and ground state.", "The ground state's two gaps alone don't show whether spin–orbit coupling has inverted the bands.", "Without spin–orbit coupling, the gap in r²SCAN+rVV10 of a compound of Pb, Bi or Po can be far wider than the real one, as it is in PbTe and Bi₂Te₃.", "With spin–orbit coupling a gap in r²SCAN+rVV10 is usually too narrow, unless the bands are inverted, so it needn't be nearer the real one than the gap without."], "caution": "Some of these results are doubtful; see the notes after them.", "structure": {"origin_choice": 2, "cell": {"a": 4.122, "c": 14.644}, "sites": [["La", "2c", 0.25, 0.25, 0.0829], ["Bi", "2c", 0.25, 0.25, 0.6328], ["O", "2a", 0.75, 0.25, 0], ["Se", "2c", 0.25, 0.25, 0.3978], ["Se", "2c", 0.25, 0.25, 0.8121]], "relaxed_in": "r²SCAN+rVV10", "starting_structure": "a calculated one from the Materials Project"}, "values": {"has_imaginary_modes": true, "most_imaginary_frequency_cm-1": -21, "most_imaginary_at": "Γ", "highest_frequency_cm-1": 526, "optical_frequencies_at_gamma_cm-1": [-21, -21, 21, 21, 34, 34, 42, 42, 61, 62, 80, 80, 87, 103, 105, 105, 132, 132, 183, 198, 230, 291, 291, 308, 418, 418, 467], "highest_longitudinal_frequency_at_gamma_cm-1": 526, "frequencies_at_zone_boundary_cm-1": {"Z": [-20, -20, -9, -9, 22, 22, 33, 34, 34, 40, 42, 42, 77, 80, 80, 96, 100, 105, 105, 132, 132, 184, 230, 232, 291, 291, 308, 418, 418, 525], "A": [52, 52, 53, 53, 55, 55, 78, 78, 81, 81, 93, 93, 103, 103, 111, 111, 123, 123, 130, 130, 203, 203, 205, 205, 268, 268, 293, 293, 514, 514], "M": [52, 52, 53, 53, 55, 55, 78, 78, 81, 81, 93, 93, 102, 102, 112, 112, 123, 123, 130, 130, 203, 203, 205, 205, 268, 268, 293, 293, 514, 514], "X": [56, 56, 61, 61, 75, 75, 90, 90, 91, 91, 108, 108, 114, 114, 125, 125, 146, 146, 159, 159, 185, 185, 202, 202, 328, 328, 359, 359, 451, 451], "R": [57, 57, 61, 61, 70, 70, 91, 91, 93, 93, 108, 108, 113, 113, 125, 125, 146, 146, 159, 159, 186, 186, 202, 202, 328, 328, 359, 359, 451, 451]}, "dispersion_cm-1": {"(ζ, 0, 0)": {"ζ = 0": [-21, 0, 0, 0, 21, 21, 32, 34, 42, 42, 61, 62, 80, 80, 87, 97, 103, 105, 132, 132, 140, 183, 198, 230, 291, 308, 322, 418, 418, 467], "ζ = 1/12*": [-22, 15, 26, 28, 33, 36, 39, 42, 56, 57, 64, 64, 81, 82, 88, 104, 105, 105, 131, 138, 148, 181, 197, 226, 294, 306, 339, 416, 418, 444], "ζ = 1/4*": [33, 45, 46, 52, 58, 64, 70, 77, 79, 80, 85, 95, 101, 104, 108, 108, 114, 125, 140, 168, 169, 173, 194, 213, 312, 317, 356, 398, 402, 441], "ζ = 1/2": [56, 56, 61, 61, 75, 75, 90, 90, 91, 91, 108, 108, 114, 114, 125, 125, 146, 146, 159, 159, 185, 185, 202, 202, 328, 328, 359, 359, 451, 451]}, "(ζ, ζ, 0)": {"ζ = 0": [-21, 0, 0, 0, 21, 21, 32, 34, 42, 42, 61, 62, 80, 80, 87, 97, 103, 105, 132, 132, 140, 183, 198, 230, 291, 308, 322, 418, 418, 467], "ζ = 1/24*": [-21, 3, 16, 21, 25, 31, 36, 39, 47, 55, 61, 63, 82, 84, 84, 102, 104, 105, 133, 134, 145, 182, 197, 228, 288, 312, 330, 416, 419, 454], "ζ = 1/4*": [43, 57, 60, 60, 62, 72, 72, 75, 81, 81, 95, 100, 106, 108, 108, 113, 123, 139, 152, 167, 172, 179, 196, 206, 270, 326, 341, 358, 443, 474], "ζ = 1/2": [52, 52, 53, 53, 55, 55, 78, 78, 81, 81, 93, 93, 102, 102, 112, 112, 123, 123, 130, 130, 203, 203, 205, 205, 268, 268, 293, 293, 514, 514]}, "(0, 0, ζ)": {"ζ = 0": [-21, -21, 0, 0, 0, 21, 21, 34, 34, 42, 42, 62, 72, 80, 80, 87, 105, 105, 107, 132, 132, 183, 230, 232, 291, 291, 308, 418, 418, 526], "ζ = 1/4*": [-20, -20, -7, -7, 19, 22, 22, 34, 34, 42, 42, 53, 75, 80, 80, 90, 104, 105, 105, 132, 132, 184, 230, 232, 291, 291, 308, 418, 418, 525], "ζ = 1/2": [-20, -20, -9, -9, 22, 22, 33, 34, 34, 40, 42, 42, 77, 80, 80, 96, 100, 105, 105, 132, 132, 184, 230, 232, 291, 291, 308, 418, 418, 525]}}, "density_of_states": {"bin_width_cm-1": 40, "percent_of_modes": [2, 24, 27, 12, 9, 6, 1, 4, 6, 2, 2, 3, 2], "percent_imaginary": 0.2}, "mean_frequency_cm-1": null, "zero_point_energy_meV_per_atom": null, "vibrational_entropy_J_per_K_mol_atoms": null, "isochoric_heat_capacity_J_per_K_mol_atoms": null}, "ground_state": {"method": "r²SCAN+rVV10", "program": "our DFT code", "energy_above_hull_meV_per_atom": 0, "magnetic_order": "none"}, "notes_on_the_results": {"notes": ["There are imaginary modes at 2 of the 6 wavevectors that were calculated. The lowest calculated mode is 21i cm⁻¹ at Γ. It has 87% of its kinetic energy on Se and 10% on Bi, and moves the atoms mostly perpendicular to c. Se moves furthest. So the crystal would probably distort at 0 K, unless zero-point motion prevents it. Heat can make such a structure stable, which harmonic phonons can't show.", "The sums over the modes don't count as values, since they need every mode to be real. With every imaginary mode, which is 0.2% of all, taken as a real one of the same size, the sums over the zone give a mean frequency of 161 cm⁻¹, a zero-point energy of 29.9 meV per atom, and at 298 K an entropy of 38.1 and a heat capacity of 23.3 J/(K·mol of atoms). The lowest gap in the spectrum runs from 232 to 264 cm⁻¹."]}, "run_times": {"this_property": ["Our DFT code, r²SCAN+rVV10 single point (10 atoms, 256 k-points): 19 s on 4 vCPUs (AMD EPYC).", "Our DFT code, r²SCAN+rVV10 single point, 33 runs: from 24 s (10 atoms, 256 k-points) to 66 s (20 atoms, 128 k-points) on 16 vCPUs (AMD EPYC), summing to 26 min.", "Our DFT code, r²SCAN DFPT permittivity and Born charges with their ground state (10 atoms, 128 k-points, 432-point k-mesh for the density and further k-points of its own for the field's response): 51 s on 16 vCPUs (AMD EPYC).", "phonopy, phonon spectrum and thermal properties from given force constants (10 atoms): 2 s on 4 vCPUs (AMD EPYC).", "phonopy, phonon density of states from given force constants (10 atoms): 2 s on 4 vCPUs (AMD EPYC).", "phonopy, phonon dispersion from given force constants (10 atoms): 2 s on 4 vCPUs (AMD EPYC).", "Together these used 7.3 vCPU-hours."]}}